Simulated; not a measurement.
{"formula": "Sr3Ag2Al7", "space_group": "R-3m", "property": "Bader charges", "method": {"name": "r²SCAN, with Bader's analysis of the density", "program": "our DFT code", "known_error": "In our tests on over 100 crystals, our DFT code's and VASP's mean charges of an element differed by 0.01 e in the median, and by about 0.3 e at most, in perchlorates, where our DFT code's match a calculation with all the electrons."}, "notes": ["Sites are numbered by element in the order of the structure's list, and are given only where an element's atoms differ by 0.05 e or more.", "A Bader charge is not an oxidation state: in a salt it's usually smaller, and in an alloy it also counts how the atoms share the space.", "Our own script averages the atoms' charges, and gives any maximum of the density on a bond between two like atoms of a non-metal or metalloid to those atoms.", "Electrons between the atoms, as in an electride, count as an atom's unless the density has a maximum there."], "structure": {"cell": {"a": 5.764, "c": 27.346}, "sites": [["Sr", "3a", 0, 0, 0], ["Sr", "6c", 0, 0, 0.1433], ["Ag", "6c", 0, 0, 0.3359], ["Al", "3b", 0, 0, 0.5], ["Al", "18h", 0.164, 0.836, 0.2533]], "relaxed_in": "r²SCAN", "starting_structure": "a calculated one from the Alexandria database"}, "values": {"mean_charges_e": {"Sr": 1.26, "Ag": -1.31, "Al": -0.17}, "charges_of_unlike_sites_e": {"Sr1": 1.35, "Sr2": 1.21, "Al1": -0.45, "Al2": -0.12}, "mean_basin_volumes_Å3": {"Sr": 19.3, "Ag": 25.8, "Al": 21.8}}, "ground_state": {"method": "r²SCAN", "program": "our DFT code", "energy_above_hull_meV_per_atom": 9, "magnetic_order": "none"}, "run_times": {"this_property": ["Our DFT code, r²SCAN single point with Bader charges (12 atoms, 392 k-points): 25 s on 4 vCPUs (AMD EPYC)."]}}